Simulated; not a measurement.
{"formula": "Na4ReN3", "space_group": "Cc", "property": "band gap", "method": {"name": "HSE06, without phonons or spin–orbit coupling, but for the values that name the coupling", "program": "dft", "known_error": "In our tests on 150 semiconductors to which it gave 1 to 4 eV, HSE06 missed the measured gap by 0.3 eV on average, and was up to about 1 eV too narrow in ionic ones."}, "notes": ["HSE06's band edges were sought on its k-mesh, at points where the ground state's bands lie at or near their edges, and where its own levels pointed to a narrower gap. So a place that symmetry doesn't fix is usually taken from those bands, and is only rough.", "The change that spin–orbit coupling makes to the gap is from HSE06 made self-consistent with it.", "In our tests on 16 gaps under 4 eV, HSE06 with the coupling was 0.2 eV narrower than measured on average, and it can be 1 eV narrower in an ionic crystal.", "Coordinates of k are in the reciprocal axes of the conventional cell."], "structure": {"cell": {"a": 10.873, "b": 5.985, "c": 8.819, "beta": 114.43}, "sites": [["Na", "4a", 0, 0.1407, 0], ["Na", "4a", 0.0782, 0.3033, 0.6801], ["Na", "4a", 0.192, 0.1639, 0.4038], ["Na", "4a", 0.2766, 0.3235, 0.0701], ["Re", "4a", 0.4064, 0.1519, 0.7924], ["N", "4a", 0.055, 0.4926, 0.9118], ["N", "4a", 0.2435, 0.0192, 0.688], ["N", "4a", 0.439, 0.4237, 0.7332]], "relaxed_in": "r²SCAN", "starting_structure": "a calculated one from the Materials Project"}, "values": {"band_gap_eV": 3.71, "gap_type": "indirect", "valence_top_at": "zone-boundary point k = (0.5, 0.5, 0)", "conduction_bottom_at": "Γ", "least_direct_gap_eV": 3.8, "least_direct_gap_at": "near k = (0, 0.4, 0)", "band_gap_with_spin_orbit_eV": 3.62, "least_direct_gap_with_spin_orbit_eV": 3.69}, "ground_state": {"method": "r²SCAN", "program": "dft", "energy_above_hull_meV_per_atom": 0, "band_gap_eV": 2.91, "band_gap_with_spin_orbit_eV": 2.86, "magnetic_order": "none"}, "run_times": {"this_property": ["HSE06 single point with band energies, 2 runs (16 atoms): 32 s (15 k-points, bands at 3 k-points) and 39 s (45 k-points, bands at 7 k-points) on 16 vCPUs (AMD EPYC).", "HSE06+SOC single point with band energies (16 atoms, 15 k-points, bands at 3 k-points): 2.9 min on 16 vCPUs (AMD EPYC).", "Together these used 66 vCPU-minutes."]}}